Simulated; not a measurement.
{"material": "amorphous SiO₂/largely crystalline HfO₂ with an oxide layer of 50% Sm and 50% Ti", "family": "dipole layers between amorphous silica and largely crystalline hafnia", "design": {"dopant": "Ti", "codopant": "Sm", "share": 50}, "added_cations_1e14_per_cm2": {"Sm": 3.63, "Ti": 3.63}, "method": "Learned potentials made this structure. NEP89 quenched the two films, and PET-MAD relaxed them, and then, with every mass set to 25 u, melted the middle of the stack at 5000 K, held it at 3200 K for 4.5 ps, cooled it to 1400 K in 9 ps and then to 100 K, and relaxed it. r²SCAN in our DFT code at 500 eV (PAW, Γ point, dipole correction) then relaxed it for up to 12 steps, towards 0.12 eV/Å. Atoms tagged 0 stayed where the potentials put them, and those tagged 2 moved as one body. The undoped stacks' and crystalline oxides' values were calculated beforehand in our DFT code, with the same PAW files. A threshold shift is the vacuum step of a blank, which is the same stack with a layer of HfO₂, less this stack's. The learned potential is poor for open 4f shells, so it melted Y in place of Sm, and only the DFT relaxation tells the two apart. There Sm is trivalent, with its 4f electrons held in the core, so their levels are left out of the gap.", "check_against_measurements": "This method missed its check: for six elements, differences between mean shifts were 0.32 V off, where 0.25 was allowed and predicting no change gives 0.44. That supports a large change's direction, and not its size. The other quantities are unchecked. No measured shift was compared for Sm. Measured with Ti alone, in other stacks: about +0.25 V for 1 nm of its oxide (Maeng et al., Applied Physics Letters 96, 082905, 2010).", "limits": "There is no silicon channel, gate metal or fixed charge, and the layer was put at the interface by hand. The potentials have no explicit long-range electrostatics. PET-MAD's energies favour large dipoles more than r²SCAN's do, so it probably exaggerates differences between layers. The slab's free faces can set its gap. The melt's height is fixed by an assumed volume for each oxide, which the added thickness mostly repeats.", "note": "This is one small glass. Its step scatters from glass to glass by 0.6 to 1.2 V, depending on the layer, so only the mean of many is a prediction. A state's shares are as our DFT code divides it among the atoms, and another division would give other shares.", "caution": "Some of these results are doubtful; see the notes after them.", "zero_of_the_shifts": "The blank only adds HfO₂ to HfO₂, which should shift nothing, yet its vacuum step lies 0.26 ± 0.05 V from that of the stack with no layer, for an unknown cause. So the zero of these shifts is unsure by about that much, and those from the blank were mostly more negative than the measured ones. This layer's mean shift is negative from the blank and positive from the stack with no layer, so the calculation doesn't show which way it moves a threshold.", "threshold_shift_of_all_cells_V": {"mean": -0.202, "standard_error": 0.065, "cells": 126, "mean_from_the_stack_with_no_layer": 0.062}, "r2SCAN": {"vacuum_step_hafnia_less_silica_eV": -1.474, "slab_gap_eV": 3.535, "highest_filled_state_shares": {"Si": 0.02, "O": 0.94, "Hf": 0.02, "Ti": 0.02, "Sm": 0.01}, "lowest_empty_state_shares": {"Si": 0.01, "O": 0.18, "Hf": 0.01, "Ti": 0.8, "Sm": 0.01}, "threshold_shift_V": -0.618, "largest_force_left_eV_per_angstrom": 0.118, "dopants": {"Sm": {"effective_coordination_number": 5.41, "oxygen_bond_angstrom": 2.36, "share_of_its_oxygens_on_Si": 0.26, "share_of_its_oxygens_on_Hf": 0.47}, "Ti": {"effective_coordination_number": 4.21, "oxygen_bond_angstrom": 1.86, "share_of_its_oxygens_on_Si": 0.38, "share_of_its_oxygens_on_Hf": 0.31}}, "Si_O_Si_bridges": 43, "oxygens_on_one_Si": 10, "O_O_bonds": 0}, "structure_from_the_learned_potentials": {"cell_angstrom": [10.5, 10.5, 29.0], "elements": "Si O Si Si Si O O O O Si O O Si O O O O O Si O O Si O O Si Si O Si O Si O O O O Si O O Si O Si O O O Si Si O Si Si Si O Si O O O Si O O O O O O O O Si O O O O O Si O O O Hf Hf Hf Hf Hf Hf O Hf O Hf O O O O O Hf Hf O O O O Hf O O O Hf O O O O O Hf O O O O Hf Hf Hf Hf O O O O O O O O Hf O Hf O O O Hf O O O O Hf O O O O Hf O Hf O O Hf O O O O O Ti O Sm O O O O Ti Ti Ti O Sm Sm O O O Sm O", "tags": "1111011000111011111000110010011000100100011110010011110001100100001101111212212111112121222112222111121212112122121122111121122111221122222212221111111111111111111111", "positions_angstrom": [[6.191, 1.286, 14.549], [9.776, 10.047, 11.594], [6.279, 7.776, 11.56], [2.185, 7.057, 9.33], [8.864, 7.868, 6.262], [10.013, 2.122, 12.252], [1.213, 5.79, 9.582], [5.533, 2.681, 6.6], [7.373, 4.471, 5.96], [2.384, 2.802, 8.815], [2.578, 9.43, 12.723], [9.448, 4.314, 10.181], [5.616, 4.816, 11.627], [10.433, 10.126, 8.491], [3.931, 9.867, 10.236], [8.993, 1.294, 9.744], [9.066, 7.962, 10.136], [3.233, 1.711, 9.605], [7.816, 7.447, 9.257], [9.747, 3.645, 5.311], [7.304, 3.575, 8.404], [9.928, 2.061, 5.691], [6.409, 6.202, 11.939], [9.831, 9.637, 14.313], [4.35, 5.27, 8.72], [6.373, 3.944, 7.11], [2.417, 7.834, 10.73], [0.784, 9.171, 7.478], [3.167, 4.187, 8.6], [4.628, 4.927, 14.358], [0.802, 4.907, 11.936], [6.188, 0.344, 5.581], [8.029, 0.079, 7.426], [1.421, 7.861, 8.164], [0.551, 4.542, 10.384], [2.064, 2.247, 7.352], [4.922, 0.519, 7.934], [6.315, 1.885, 11.739], [10.311, 8.581, 6.342], [8.949, 4.845, 6.092], [3.718, 6.763, 8.799], [4.456, 4.642, 12.757], [7.576, 8.502, 12.23], [8.483, 4.575, 8.932], [4.47, 0.699, 9.501], [1.906, 10.106, 6.795], [2.13, 1.106, 6.219], [9.204, 1.08, 11.365], [5.07, 1.144, 6.434], [5.334, 5.141, 7.451], [3.418, 8.906, 11.441], [4.824, 8.288, 12.066], [5.659, 1.354, 10.365], [7.623, 5.865, 9.342], [7.746, 10.481, 5.821], [3.649, 1.097, 5.635], [9.071, 6.394, 5.587], [5.018, 4.938, 10.147], [6.574, 3.502, 11.66], [9.815, 1.931, 7.32], [0.899, 1.515, 5.22], [2.922, 3.677, 17.727], [9.45, 4.824, 7.65], [9.256, 0.728, 8.259], [8.181, 7.773, 7.747], [7.981, 8.925, 5.381], [6.194, 5.058, 14.637], [5.481, 1.545, 13.084], [8.751, 1.072, 5.104], [9.098, 8.563, 11.639], [6.455, 8.033, 9.942], [1.15, 3.165, 9.781], [1.388, 7.329, 14.119], [7.037, 9.167, 23.467], [5.067, 7.628, 18.559], [8.787, 6.583, 22.368], [5.284, 1.331, 22.366], [3.475, 4.797, 19.783], [5.285, 6.58, 22.37], [8.833, 6.289, 20.25], [6.867, 5.135, 19.799], [0.018, 3.306, 18.134], [7.066, 0.166, 19.655], [1.859, 6.232, 20.248], [1.784, 10.462, 23.837], [3.618, 6.154, 18.246], [0.04, 5.174, 21.889], [7.618, 7.419, 15.526], [0.036, 9.17, 23.468], [1.785, 6.581, 22.373], [0.032, 10.424, 21.884], [8.498, 9.166, 19.735], [1.787, 0.866, 20.192], [3.534, 10.419, 21.882], [0.036, 3.918, 23.47], [7.037, 2.444, 22.078], [1.783, 2.768, 23.894], [7.291, 0.37, 17.67], [10.43, 10.332, 16.101], [1.662, 9.798, 15.236], [8.374, 3.953, 19.262], [8.787, 8.019, 23.895], [9.882, 1.69, 15.789], [5.285, 10.46, 23.839], [7.097, 9.215, 16.239], [0.037, 7.7, 22.078], [0.453, 0.575, 18.03], [6.042, 3.146, 17.384], [8.784, 10.46, 23.843], [3.783, 0.051, 19.708], [8.787, 1.332, 22.368], [3.536, 9.167, 23.466], [10.316, 10.349, 19.8], [1.785, 8.021, 23.896], [5.209, 6.492, 20.281], [0.017, 6.131, 18.226], [7.038, 10.417, 21.882], [3.535, 7.694, 22.081], [3.211, 8.761, 18.939], [0.321, 8.525, 19.204], [2.028, 7.357, 16.634], [8.991, 7.573, 18.596], [0.035, 2.452, 22.075], [1.662, 2.266, 18.554], [3.799, 6.249, 14.809], [7.036, 7.694, 22.079], [8.782, 5.21, 23.84], [1.81, 7.373, 18.591], [8.818, 1.188, 20.189], [3.52, 1.251, 18.114], [5.286, 2.768, 23.892], [3.532, 5.167, 21.886], [10.304, 4.696, 19.643], [5.364, 1.188, 20.265], [7.033, 5.168, 21.884], [3.535, 2.445, 22.079], [5.284, 5.209, 23.842], [3.534, 3.916, 23.47], [8.787, 2.768, 23.896], [1.783, 1.333, 22.364], [8.582, 4.524, 16.083], [5.286, 8.019, 23.893], [7.036, 3.916, 23.468], [1.785, 5.211, 23.849], [8.996, 5.417, 13.569], [5.223, 8.512, 16.686], [0.746, 4.659, 14.635], [7.426, 2.288, 14.838], [4.508, 2.607, 16.856], [5.263, 3.984, 19.808], [9.453, 3.064, 14.118], [3.94, 3.823, 15.351], [6.714, 10.233, 14.662], [7.015, 6.8, 18.384], [7.689, 1.091, 11.939], [0.821, 8.986, 13.545], [0.292, 5.91, 13.356], [7.822, 5.722, 15.002], [4.964, 1.332, 15.632], [3.332, 8.35, 15.229], [8.292, 2.701, 17.229], [9.11, 8.973, 17.015], [1.717, 3.652, 20.039], [5.553, 9.305, 19.516], [2.257, 5.189, 16.11], [10.194, 7.708, 12.458]]}, "structure_after_r2SCAN": {"cell_angstrom": [10.5, 10.5, 29.0], "elements": "Si O Si Si Si O O O O Si O O Si O O O O O Si O O Si O O Si Si O Si O Si O O O O Si O O Si O Si O O O Si Si O Si Si Si O Si O O O Si O O O O O O O O Si O O O O O Si O O O Hf Hf Hf Hf Hf Hf O Hf O Hf O O O O O Hf Hf O O O O Hf O O O Hf O O O O O Hf O O O O Hf Hf Hf Hf O O O O O O O O Hf O Hf O O O Hf O O O O Hf O O O O Hf O Hf O O Hf O O O O O Ti O Sm O O O O Ti Ti Ti O Sm Sm O O O Sm O", "tags": "1111011000111011111000110010011000100100011110010011110001100100001101111212212111112121222112222111121212112122121122111121122111221122222212221111111111111111111111", "positions_angstrom": [[6.274, 1.301, 14.547], [9.768, 10.03, 11.571], [6.305, 7.778, 11.54], [2.185, 7.049, 9.322], [8.864, 7.868, 6.262], [10.233, 2.06, 12.113], [1.21, 5.785, 9.576], [5.533, 2.681, 6.6], [7.373, 4.471, 5.96], [2.384, 2.802, 8.815], [2.635, 9.421, 12.714], [9.445, 4.312, 10.179], [5.641, 4.821, 11.606], [10.433, 10.126, 8.491], [3.915, 9.873, 10.204], [8.956, 1.284, 9.731], [9.084, 7.923, 10.141], [3.302, 1.767, 9.619], [7.829, 7.438, 9.252], [9.747, 3.645, 5.311], [7.304, 3.575, 8.404], [9.928, 2.061, 5.691], [6.432, 6.208, 11.914], [9.897, 9.63, 14.369], [4.35, 5.27, 8.72], [6.373, 3.944, 7.11], [2.43, 7.82, 10.729], [0.784, 9.171, 7.478], [3.167, 4.187, 8.6], [4.712, 4.958, 14.342], [0.819, 4.874, 11.922], [6.188, 0.344, 5.581], [8.029, 0.079, 7.426], [1.421, 7.861, 8.164], [0.551, 4.528, 10.37], [2.064, 2.247, 7.352], [4.922, 0.519, 7.934], [6.38, 1.898, 11.735], [10.311, 8.581, 6.342], [8.949, 4.845, 6.092], [3.718, 6.763, 8.799], [4.504, 4.635, 12.752], [7.599, 8.498, 12.227], [8.481, 4.573, 8.929], [4.502, 0.71, 9.507], [1.906, 10.106, 6.795], [2.13, 1.106, 6.219], [9.279, 1.076, 11.325], [5.07, 1.144, 6.434], [5.334, 5.141, 7.451], [3.44, 8.9, 11.409], [4.85, 8.298, 12.043], [5.736, 1.274, 10.39], [7.616, 5.86, 9.332], [7.746, 10.481, 5.821], [3.649, 1.097, 5.635], [9.071, 6.394, 5.587], [5.02, 4.939, 10.141], [6.602, 3.512, 11.611], [9.815, 1.931, 7.32], [0.899, 1.515, 5.22], [3.164, 3.773, 17.792], [9.45, 4.824, 7.65], [9.256, 0.728, 8.259], [8.181, 7.773, 7.747], [7.981, 8.925, 5.381], [6.283, 5.09, 14.603], [5.554, 1.556, 13.083], [8.751, 1.072, 5.104], [9.122, 8.545, 11.633], [6.475, 8.047, 9.928], [1.139, 3.151, 9.762], [1.408, 7.335, 14.162], [7.248, 9.26, 23.455], [5.27, 7.715, 18.548], [8.998, 6.676, 22.356], [5.495, 1.424, 22.354], [3.702, 4.888, 19.764], [5.496, 6.673, 22.357], [9.08, 6.4, 20.239], [7.102, 5.246, 19.788], [0.299, 3.486, 18.082], [7.268, 0.226, 19.646], [2.034, 6.308, 20.222], [1.994, 10.555, 23.825], [3.803, 6.264, 18.238], [0.251, 5.267, 21.877], [7.801, 7.466, 15.499], [0.247, 9.262, 23.456], [1.996, 6.674, 22.361], [0.243, 10.516, 21.872], [8.71, 9.257, 19.73], [1.984, 0.95, 20.186], [3.744, 10.512, 21.87], [0.247, 4.01, 23.458], [7.248, 2.537, 22.066], [1.994, 2.861, 23.881], [7.472, 0.392, 17.649], [10.609, 10.399, 16.1], [1.773, 9.884, 15.16], [8.625, 4.069, 19.288], [8.998, 8.111, 23.883], [10.041, 1.723, 15.727], [5.496, 10.552, 23.826], [7.294, 9.266, 16.201], [0.248, 7.793, 22.066], [0.593, 0.715, 18.022], [6.181, 3.194, 17.344], [8.994, 10.553, 23.83], [3.993, 0.144, 19.71], [8.998, 1.425, 22.355], [3.747, 9.26, 23.454], [10.516, 10.45, 19.797], [1.996, 8.114, 23.884], [5.415, 6.583, 20.27], [0.261, 6.248, 18.172], [7.248, 10.51, 21.87], [3.746, 7.786, 22.068], [3.429, 8.856, 18.973], [0.533, 8.637, 19.2], [2.263, 7.564, 16.629], [9.216, 7.67, 18.58], [0.246, 2.544, 22.063], [1.873, 2.375, 18.578], [3.899, 6.303, 14.749], [7.247, 7.787, 22.067], [8.993, 5.302, 23.827], [2.03, 7.498, 18.577], [9.008, 1.286, 20.164], [3.686, 1.317, 18.108], [5.496, 2.86, 23.88], [3.743, 5.26, 21.874], [10.566, 4.835, 19.635], [5.574, 1.276, 20.25], [7.244, 5.261, 21.872], [3.746, 2.537, 22.066], [5.494, 5.302, 23.83], [3.745, 4.009, 23.457], [8.998, 2.861, 23.883], [1.994, 1.426, 22.352], [8.704, 4.612, 16.064], [5.497, 8.112, 23.881], [7.247, 4.008, 23.455], [1.996, 5.304, 23.837], [9.05, 5.448, 13.512], [5.45, 8.576, 16.689], [0.801, 4.688, 14.591], [7.505, 2.298, 14.837], [4.644, 2.671, 16.842], [5.5, 4.099, 19.78], [9.526, 3.048, 13.966], [4.032, 3.872, 15.353], [6.787, 10.242, 14.626], [7.234, 6.902, 18.385], [7.813, 1.225, 12.007], [0.872, 8.978, 13.57], [0.343, 5.922, 13.334], [7.918, 5.762, 14.973], [5.046, 1.344, 15.625], [3.59, 8.508, 15.101], [8.502, 2.743, 17.257], [9.301, 9.03, 17.011], [1.934, 3.728, 20.075], [5.755, 9.386, 19.516], [2.29, 5.302, 16.139], [10.236, 7.724, 12.46]]}, "notes_on_the_results": {"known_limit": "Where our DFT code holds a lanthanide's 4f shell in the core, it uses pslibrary's PAW files with an added f projector. That projector was set by agreement with VASP, so a repeat in VASP isn't wholly independent. "}, "run_times": ["melt and quench of 2 cells with the learned potential PET-MAD, 64 runs (166 atoms): 2,433 to 7,972 s each on 4 vCPUs (AMD EPYC, Intel Xeon).", "r²SCAN relaxation in our DFT code, 128 runs (166 atoms): 126 to 1,040 s each on 16 vCPUs (AMD EPYC, Intel Xeon).", "HSE06 single point in our DFT code, 4 runs (166 atoms): 474 to 921 s each on 16 vCPUs (AMD EPYC)."]}